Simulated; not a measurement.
{"formula": "HfV4In", "space_group": "F-43m", "property": "relaxed structure and formation energy", "method": {"name": "r²SCAN", "program": "dft", "known_error": "On magnetic metals in our tests, it missed measured formation enthalpies by 0.08 eV per atom and volumes by 2% on average. Its competing phases and elements may have used any of our builds. Put on one zero, their energies agreed within 0.13 meV per atom in nine of ten, but about one magnetic run in fifty ended in another state."}, "notes": ["A learned potential took the relaxation's first steps, and DFT finished it. No distortion of lower symmetry was looked for, except any that an order of spins or orbitals brings, so the crystal may be unstable against one.", "The values with spin–orbit coupling rest on a further run, with no atom moved and the spins started along c. All the others leave it out.", "The hull is built from a list of measured and predicted phases of these elements, in the same method. Most of those were relaxed by a learned potential and then loosely by DFT, which in a few left the potential's cell as it was.", "In our tests the cohesive energies of 22 transition metals missed by 0.4 eV per atom on average, and a compound carries its elements' errors in proportion.", "The states at the Fermi level are averaged over about 0.1 eV.", "The formation energy is relative to hcp Hf, bcc V and tetragonal In.", "Our list of phases has no other structure of this formula, so none was compared.", "r²SCAN can give a metal moments that are too large, or that the real one lacks, and can choose the wrong order."], "caution": "Some of these results are doubtful; see the notes after them.", "structure": {"cell": {"a": 7.333}, "sites": [["Hf", "4a", 0, 0, 0], ["V", "16e", 0.6288, 0.6288, 0.6288], ["In", "4c", 0.25, 0.25, 0.25]], "relaxed_in": "r²SCAN", "before_relaxation": {"source": "a calculated one from the Alexandria database", "space_group": "F-43m", "cell": {"a": 7.301}, "sites": [["Hf", "4a", 0, 0, 0], ["V", "16e", 0.6285, 0.6285, 0.6285], ["In", "4c", 0.25, 0.25, 0.25]]}}, "values": {"formation_energy_eV_per_atom": 0.002, "energy_above_hull_meV_per_atom": 87, "cohesive_energy_eV_per_atom": 4.57, "band_gap_eV": 0.0, "states_at_fermi_level_per_eV_per_atom": 0.87, "unenhanced_sommerfeld_coefficient_mJ_per_K2_per_mol_of_atoms": 2.06, "density_g_per_cm3": 8.37, "volume_Å3_per_atom": 16.43, "magnetic_order": "antiferromagnetic", "kind_of_order_is_decided_in_this_method": true, "net_moment_μB_per_formula_unit": 0.0, "formation_energy_with_spin_orbit_eV_per_atom": -0.001, "band_gap_with_spin_orbit_eV": 0.0, "states_at_fermi_level_with_spin_orbit_per_eV_per_atom": 0.87, "dimensions_of_bonding": 3, "is_polar": false, "nearest_neighbours_Å": {"V–V": 2.51, "Hf–V": 3.03, "V–In": 3.05}, "neighbours": {"Hf": "12 V at 3.03 Å and 4 In at 3.18 Å", "V": "6 V (3 at 2.51 and 3 at 2.67 Å), 3 Hf at 3.03 Å and 3 In at 3.05 Å [icosahedron]", "In": "12 V at 3.05 Å and 4 Hf at 3.18 Å"}, "lowest_mixture_of_other_formulas": [{"formula": "V", "share_of_atoms": 0.667}, {"formula": "HfIn", "space_group": "P4/mmm", "share_of_atoms": 0.333, "formation_energy_eV_per_atom": -0.257, "structure_is_by_analogy": true}], "energy_above_that_mixture_meV_per_atom": 87}, "notes_on_the_results": {"notes": ["In its magnetic order, a distortion strains the crystal by up to 0.3%, which is averaged out in the structure that is given."]}, "run_times": {"relaxation_and_ground_state": ["The learned potential PET-OMat, first guess at the structure, which DFT may not use (6 atoms): 10 s on 4 vCPUs (AMD EPYC).", "r²SCAN single point, 13 runs: from 6 s (6 atoms, 7×7×7 k-mesh, light settings) to 82 s (12 atoms, 216 k-points, spin-polarised, light settings) on 4 vCPUs (Intel Xeon), summing to 4.5 min.", "r²SCAN single point (6 atoms, 10×10×10 k-mesh, spin-polarised): 25 s on 16 vCPUs (Intel Xeon).", "r²SCAN relaxation, 3 runs (6 atoms, 5 steps): from 12 s (432 k-points) to 22 s (7×7×7 k-mesh, spin-polarised) on 4 vCPUs (Intel Xeon), summing to 53 s.", "r²SCAN relaxation (6 atoms, 432 k-points, spin-polarised, 6 steps): 16 s on 16 vCPUs (AMD EPYC).", "r²SCAN single point (12 atoms, 256 k-points, spin-polarised, light settings): 2.8 min on 4 vCPUs (Intel Xeon).", "r²SCAN single point with band energies (6 atoms, 10×10×10 k-mesh, bands at 353 k-points, spin-polarised): 26 s on 16 vCPUs (AMD EPYC).", "r²SCAN single point with density of states (6 atoms, 6×6×6 k-mesh, 12×12×12 k-mesh for the density of states, spin-polarised): 31 s on 16 vCPUs (Intel Xeon).", "r²SCAN+SOC single point with density of states (6 atoms, 6×6×6 k-mesh, 12×12×12 k-mesh for the density of states): 40 s on 16 vCPUs (AMD EPYC).", "Together these used 70 vCPU-minutes."]}}